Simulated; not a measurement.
{"formula": "CsCN5", "space_group": "P2_1/c", "property": "surface energy and band edges", "of": {"face": "(0 1 1)", "termination": "N, with CsN at 0.33 Å beneath it as cut"}, "method": {"name": "r²SCAN on a slab, with HSE06 for the band edges that are marked so", "program": "dft", "known_error": "In our tests on ten faces, ionisation energies were on average 0.4 eV off in HSE06 and 0.8 in r²SCAN, and up to 1.1 and 1.7 too low (MgO), and seven faces' affinities 0.3 and 0.4 eV off on average, and up to 0.9 and 1.2; the surface energy is untested."}, "notes": ["The cut breaks 24.5 Cs–N (3.26 to 3.65 Å) bonds per nm², for the two new faces together.", "The slab is bare and stoichiometric. A learned potential (PET-OMat) chose its cut and starting positions, from which r²SCAN relaxed it, with its middle held. A reconstruction may have been missed.", "The remaining notes are on the crystal's structure and ground state.", "The gap in r²SCAN is typically 20 to 30% too narrow, by our tests."], "structure": {"cell": {"a": 4.438, "b": 8.737, "c": 11.881, "beta": 93.81}, "sites": [["Cs", "4e", 0.0886, 0.0276, 0.1909], ["C", "4e", 0.2729, 0.6432, 0.0158], ["N", "4e", 0.0575, 0.5455, 0.9661], ["N", "4e", 0.3803, 0.6496, 0.1242], ["N", "4e", 0.3971, 0.1823, 0.9769], ["N", "4e", 0.4075, 0.7466, 0.952], ["N", "4e", 0.413, 0.2405, 0.8739]], "relaxed_in": "r²SCAN", "starting_structure": "a measured one from the Crystallography Open Database", "slab": {"atoms": 84, "thickness_A": 21.1, "surface_cell": {"a": 4.44, "b": 14.75, "gamma": 86.9}}}, "values": {"surface_energy_J_per_m2": 0.17, "ionisation_energy_eV": 5.99, "electron_affinity_eV": 3.57, "ionisation_energy_hse06_eV": 6.71, "electron_affinity_hse06_eV": 3.15, "gap_at_face_eV": 2.41, "tensile_surface_stress_averaged_over_directions_N_per_m": 0.2, "outer_atoms_move_out_from_slab_middle_A": {"N": 0.03}}, "ground_state": {"method": "r²SCAN", "program": "dft", "energy_above_hull_meV_per_atom": 244, "magnetic_order": "none"}, "run_times": {"this_property": ["The learned potential PET-OMat, first guess at the structure, which DFT may not use (28 atoms): 13 s on 4 vCPUs (AMD EPYC).", "The learned potential PET-OMat, screening and relaxations of candidate slabs, 3 runs (at most 128 atoms): from 4.3 min (1 face) to 14 min (15 faces) on 16 vCPUs, summing to 23 min.", "r²SCAN relaxation in a fixed cell, 5 runs (cell with vacuum): from 38 s (56 atoms, 8 k-points, 8 steps) to 4.3 min (140 atoms, 6 k-points, 16 steps) on 16 vCPUs (Intel Xeon), summing to 11 min.", "r²SCAN single point, 8 runs: from 10 s (56 atoms, 3 k-points, cell with vacuum) to 91 s (140 atoms, 8 k-points, cell with vacuum) on 16 vCPUs (Intel Xeon), summing to 4.8 min.", "r²SCAN single point, 2 runs (28 atoms): 20 s (36 k-points) and 22 s (40 k-points) on 4 vCPUs (Intel Xeon).", "r²SCAN single point with band energies, 2 runs (cell with vacuum): 78 s (84 atoms, 10 k-points, bands at 26 k-points) and 3.1 min (140 atoms, 8 k-points, bands at 14 k-points) on 16 vCPUs (Intel Xeon).", "r²SCAN single point with band energies, 2 runs (28 atoms, bands at 1 k-point): 10 s (20 k-points) and 12 s (24 k-points) on 4 vCPUs (Intel Xeon).", "HSE06 single point with band energies (28 atoms, 24 k-points, bands at 4 k-points): 20 s on 16 vCPUs (Intel Xeon).", "HSE06 single point, 2 runs (cell with vacuum): 45 s (56 atoms, 3 k-points) and 3.4 min (84 atoms, 4 k-points) on 16 vCPUs (Intel Xeon).", "Together these used 13 vCPU-hours.", "These runs were for 3 cuts of its faces together."]}}